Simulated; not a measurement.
{"formula": "PIO4", "space_group": "C2/c", "property": "refractive index and optical absorption", "method": {"name": "r²SCAN by independent particles, moved to HSE06's gap, without excitons, local fields, phonons or spin–orbit coupling", "program": "dft", "known_error": "In our tests on 54 crystals with direct gaps over 1.2 eV, it missed the refractive index measured below the gap by 3% on average, while Abbe numbers were about a quarter too high, and absorption near the edge was often only half the measured."}, "notes": ["If p, d or f levels of I form a band edge, spin–orbit coupling mixes them, which can brighten a weak or forbidden transition, though not one that parity forbids, and can shrink the spread between polarisations.", "Coordinates of k are in the reciprocal axes of the conventional cell.", "The remaining notes are on the crystal's structure and ground state.", "The gap in r²SCAN is typically 20 to 30% too narrow, by our tests."], "caution": "The crystal's structure or ground state is in some doubt; see the notes after the results.", "values": {"refractive_index_at_long_wavelengths": 1.95, "electronic_permittivity": 3.82, "refractive_index_at_589_nm": 2.01, "refractive_index_at_589_nm_by_polarisation": {"along b": 1.7, "at 43° from c": 2.12, "at 41° from a": 2.18}, "birefringence_at_long_wavelengths": 0.431, "birefringence_at_589_nm": 0.478, "abbe_number": 25, "onset_of_direct_absorption_at_1_per_μm_eV": 4.31, "onset_above_band_gap_eV": 0.28, "onset_of_direct_absorption_at_10_per_μm_eV": 5.08, "direct_absorption_at_589_nm_per_μm": 0, "efficiency_of_an_ideal_solar_cell_0.5_μm_thick_by_direct_absorption_percent": 0.0}, "structure": {"cell": {"a": 8.704, "b": 4.7, "c": 8.742, "beta": 91.79}, "sites": [["P", "4e", 0, 0.0509, 0.25], ["I", "4c", 0.25, 0.25, 0], ["O", "8f", 0.0365, 0.2432, 0.1121], ["O", "8f", 0.1411, 0.137, 0.7873]], "relaxed_in": "r²SCAN", "starting_structure": "a guess, made by putting other elements into another crystal's structure, and relaxing or resizing it with learned potentials"}, "ground_state": {"method": "r²SCAN", "program": "dft", "energy_above_hull_meV_per_atom": 0, "magnetic_order": "none"}, "notes_on_the_results": {"notes": ["Every transition is moved up by 0.99 eV, which makes the least direct gap 4.09 eV, as in HSE06. The band gap in HSE06 is 4.03 eV, and without phonons nothing is absorbed between the two.", "The transition across r²SCAN's least direct gap, at the zone-boundary point k = (1, 0, 0), is forbidden or nearly so: its Kane energy 2|p|²/m is under 0.01 eV. The first transition at that point whose mean Kane energy is 1 eV or more lies 1.00 eV higher.", "Some polarisation reaches 1 per μm at 4.27 eV, and at 4.55 eV all of them do, a spread of 0.28 eV. The first polarisation lies along a and the last nearly perpendicular to the ab plane, 86° apart.", "Up to 11 eV, the mean ε₂, smoothed by 0.1 eV, has peaks of 8.1 at 5.9 eV, 4.8 at 7.2 eV and 1.7 at 8.8 eV.", "The onsets share the error of HSE06's gap. In our tests on crystals other than halides to which it gave 4 to 6 eV, HSE06 missed 14 measured band gaps by 0.4 eV on average, nearly always too narrow, and 28 edges of absorption by as much, either way.", "The remaining notes are on the crystal's structure and ground state.", "The crystal's relaxation moved far from the starting structure."]}, "run_times": {"this_property": ["HSE06 single point with band energies (12 atoms, 36 k-points, bands at 4 k-points): 9 s on 16 vCPUs (AMD EPYC).", "r²SCAN single point with independent-particle optics (12 atoms, 96 k-points, 24-point k-mesh for the optics, 84 bands, k·p interpolation between the k-points): 39 s on 4 vCPUs (Intel Xeon).", "r²SCAN single point with independent-particle optics (12 atoms, 96 k-points, 1 k-point for the optics, 20 empty bands): 15 s on 4 vCPUs (Intel Xeon).", "Together these used 6.0 vCPU-minutes."]}}